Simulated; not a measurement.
{"material": "RbAu5", "space_group": "P6/mmm (191)", "method": "Plane-wave PAW DFT in our DFT code, on a perfect, fully ordered crystal, which may really be disordered, or stable only at another pressure or temperature. The main method, r²SCAN, relaxed it at 0 K within its space group, and searched its primitive cell for a lower electronic or magnetic state. Its Fermi surface is in r²SCAN, PBEsol, LAK (the meta-GGA of Lebeda, Aschebrock and Kümmel), HSE06 and r²SCAN with spin–orbit coupling, all from that structure and any moments, with no further search. Spin–orbit coupling is left out unless it's named. The interpolated bands were cut into sheets at a row of energies, for a thermal mean at 295 K, and Chambers's formula was summed over the electrons' semiclassical orbits on them, without magnetic breakdown. Except in any section on phonons, the scattering isn't calculated. Every state is assumed to have either the same mean free path λ or the same relaxation time, whose size then cancels from the weak-field Hall coefficient. In LAK and r²SCAN with spin–orbit coupling the sheets are the program's coarser ones, since the run with the usual ones failed. The Hall tensors for assumed scattering in LAK and r²SCAN with spin–orbit coupling, at 295 K, and any bands' parts of them, come instead from further runs, in which our own code summed the weak-field limit of Chambers's formula over the sheets' triangles, with no orbits. Those sheets were cut at the usual accuracy, though in LAK and r²SCAN with spin–orbit coupling without the program's optional refinement.", "definitions": "The Hall tensor R is that of E = (R B) × J, and is negative for electrons. Its mean is a third of its trace. The Hall density is 1/|eR|, from that mean, and counts the carriers only for a single round pocket. ρλ is the resistivity times an equal path, and its mean is that of the mean conductivity. The Hall mobility is the size of the mean R over the mean resistivity, so in an anisotropic metal it mixes directions. It's left out where the anisotropy is extreme, or puts it above the mobility for every choice of axes. The ballistic conductance is per area of the named plane. x lies along a, y in the plane of a and b, and z at right angles to both.", "tests": "Our tests, as shares of a Hall tensor's largest component (or of 0.5e-10 m³/C, if that is more), for assumed scattering: in the main method, finer meshes and sheets moved about 4,000 metals' tensors at 0 K by a median 0.3%, about one in 100 by over 10%, and the worst by 56%. Our own sum over the triangles stands in for the orbits where the usual sheets failed, where ρλ differs over tenfold between directions, or where the tensors at 0 and 295 K lie very far apart. In PBEsol, VASP with BoltzTraP2 repeated 131 cells of up to 8 atoms within a median 2.5% for equal paths and 5% for equal times, though a tenth were over about 20% off, and the worst 73%. The finer settings moved the mean transverse magnetoresistance at 100 T nm by a median 0.3% of itself and up to 20%, where it's over 0.001%. HSE06's k-mesh is twice as coarse as the others', and neither it nor the phonons' meshes were tested.", "lab_check": "Our Hall coefficients missed their lab check, which was fixed beforehand for equal paths. In 15 nonmagnetic compounds at room temperature, two of them silicides and none an aluminide, the main method's differed from the measured ones by a median 59%, with one sign wrong, and 5 of 14 elements' signs were wrong too. For equal times the compounds' differed by 57%, with no sign wrong. With the phonons' own scattering they differed by 39%, with no sign wrong, in the 14 that gave a value. Most of the measurements are of films or were read off figures, and three doubtful ones were left out. Other studies of three of our worst misses, which we looked for only afterwards, differ from those used by up to tenfold and lie nearer to ours, so these figures may overstate our errors up to twofold.", "series": ["The Au–Rb system: Hall coefficients", "Crystals in P6/mmm with 2+3 Au and 1 X in the primitive cell: Hall coefficients"], "doubts": ["Some of these results are doubtful; see the notes after them."], "with_the_phonons'_scattering": "Its phonons weren't calculated, so its stability is unchecked too.", "Hall_coefficient_at_295_K_for_assumed_scattering_1e-10_m3_C": {"r²SCAN": {"equal_mean_free_paths": {"field along a": -1.1, "field along c": -2.92, "mean": -1.71}, "equal_relaxation_times": {"field along a": 0.598, "field along c": -2.21, "mean": -0.337}}, "PBEsol": {"equal_mean_free_paths": {"field along a": -1.02, "field along c": -3.33, "mean": -1.79}, "equal_relaxation_times": {"field along a": 0.986, "field along c": -2.09, "mean": -0.039}}, "LAK": {"equal_mean_free_paths": {"field along a": -0.673, "field along c": -1.66, "mean": -1.0}, "equal_relaxation_times": {"field along a": 0.411, "field along c": -2.08, "mean": -0.417}}, "HSE06": {"equal_mean_free_paths": {"field along a": -1.14, "field along c": -3.65, "mean": -1.97}, "equal_relaxation_times": {"field along a": 0.506, "field along c": -2.61, "mean": -0.532}}, "r²SCAN with spin–orbit coupling": {"equal_mean_free_paths": {"field along a": -0.248, "field along c": -2.92, "mean": -1.14}, "equal_relaxation_times": {"field along a": 1.51, "field along c": -1.84, "mean": 0.398}}}, "its_mean_for_equal_paths": {"sign": "All 5 methods with a value have it negative, though they share that assumption.", "range_across_methods_1e-10_m3_C": 0.97, "as_percent_of_their_mean_size": 64.0, "equal_times_give_the_opposite_sign_in": ["r²SCAN with spin–orbit coupling"]}, "from_that_mean": {"r²SCAN": {"sign": "as of electrons", "Hall_density_1e22_per_cm3": 3.65, "Hall_density_per_atom": 0.805, "Hall_mobility_for_each_nm_of_path_cm2_V_s": 0.895}, "PBEsol": {"sign": "as of electrons", "Hall_density_1e22_per_cm3": 3.49, "Hall_density_per_atom": 0.77, "Hall_mobility_for_each_nm_of_path_cm2_V_s": 0.927}, "LAK": {"sign": "as of electrons", "Hall_density_1e22_per_cm3": 6.23, "Hall_density_per_atom": 1.37, "Hall_mobility_for_each_nm_of_path_cm2_V_s": 0.526}, "HSE06": {"sign": "as of electrons", "Hall_density_1e22_per_cm3": 3.16, "Hall_density_per_atom": 0.697, "Hall_mobility_for_each_nm_of_path_cm2_V_s": 1.04}}, "by_band_in_r²SCAN_for_equal_paths": {"about": "The bands near the Fermi level, upwards in energy, but for those with next to no part. Two that a screw axis sticks together on a face of the zone count as one.", "bands": [{"percent_of_the_conductivity": 55.5, "part_of_the_mean_Hall_coefficient_1e-10_m3_C": 2.26}, {"percent_of_the_conductivity": 43.7, "part_of_the_mean_Hall_coefficient_1e-10_m3_C": -3.28}, {"percent_of_the_conductivity": 0.9, "part_of_the_mean_Hall_coefficient_1e-10_m3_C": -0.683}]}, "magnetoresistance": {"about": "The rise of the resistivity in a field, in % and to no finer than 0.001, for equal paths. It depends only on the field times the path. A mean is over fields and currents along x, y and z. These values have no lab check.", "transverse_mean": {"r²SCAN": {"100 T nm": 2.5, "1000 T nm": 53.0}, "PBEsol": {"100 T nm": 2.3, "1000 T nm": 50.0}, "LAK": {"100 T nm": 2.8, "1000 T nm": 58.0}, "HSE06": {"100 T nm": 2.3, "1000 T nm": 49.0}, "r²SCAN with spin–orbit coupling": {"100 T nm": 2.1, "1000 T nm": 49.0}}, "longitudinal_mean": {"r²SCAN": {"100 T nm": 1.2, "1000 T nm": 21.0}, "PBEsol": {"100 T nm": 1.1, "1000 T nm": 20.0}, "LAK": {"100 T nm": 1.3, "1000 T nm": 23.0}, "HSE06": {"100 T nm": 1.1, "1000 T nm": 19.0}, "r²SCAN with spin–orbit coupling": {"100 T nm": 0.97, "1000 T nm": 19.0}}, "in_r²SCAN_at_100_T_nm": {"field along x": {"current along x": 1.4, "current along y": 2.5, "current along z": 4.0}, "field along y": {"current along x": 2.5, "current along y": 1.4, "current along z": 4.0}, "field along z": {"current along x": 1.1, "current along y": 1.1, "current along z": 0.89}}}, "Fermi_surface": {"r²SCAN": {"rho_lambda_1e-16_ohm_m2": {"along a": 23.2, "along c": 14.1, "mean": 19.1}, "mean_speed_1e5_m_s": 9.9, "ballistic_conductance_1e15_S_m2": {"(0001)": 0.449, "(10-10)": 0.339, "(11-20)": 0.343, "(10-11)": 0.434}}, "PBEsol": {"rho_lambda_1e-16_ohm_m2": {"along a": 22.6, "along c": 14.9, "mean": 19.3}, "mean_speed_1e5_m_s": 9.6, "ballistic_conductance_1e15_S_m2": {"(0001)": 0.428, "(10-10)": 0.342, "(11-20)": 0.347, "(10-11)": 0.426}}, "LAK": {"rho_lambda_1e-16_ohm_m2": {"along a": 24.0, "along c": 13.5, "mean": 19.1}, "mean_speed_1e5_m_s": 9.83, "ballistic_conductance_1e15_S_m2": {"(0001)": 0.469, "(10-10)": 0.333, "(11-20)": 0.336, "(10-11)": 0.441}}, "HSE06": {"rho_lambda_1e-16_ohm_m2": {"along a": 22.7, "along c": 14.4, "mean": 19.0}, "mean_speed_1e5_m_s": 11.2, "ballistic_conductance_1e15_S_m2": {"(0001)": 0.442, "(10-10)": 0.344, "(11-20)": 0.347, "(10-11)": 0.433}}, "r²SCAN with spin–orbit coupling": {"rho_lambda_1e-16_ohm_m2": {"along a": 23.4, "along c": 15.4, "mean": 20.0}, "mean_speed_1e5_m_s": 9.29, "ballistic_conductance_1e15_S_m2": {"(0001)": 0.413, "(10-10)": 0.33, "(11-20)": 0.335, "(10-11)": 0.411}}}, "at_0_K": {"Hall_coefficient_1e-10_m3_C": {"r²SCAN": {"equal_mean_free_paths": {"field along a": -1.24, "field along c": -3.23, "mean": -1.91}, "equal_relaxation_times": {"field along a": 0.597, "field along c": -2.19, "mean": -0.332}}}, "largest_change_of_a_component_with_finer_meshes_and_sheets_in_r²SCAN": {"equal_mean_free_paths": {"1e-10_m3_C": 0.052, "percent_of_the_largest_component": 1.6}, "equal_relaxation_times": {"1e-10_m3_C": 0.011, "percent_of_the_largest_component": 0.5}}}, "copper_calculated_likewise": {"Hall_coefficient_at_295_K_1e-10_m3_C": {"with_the_phonons'_scattering": {"r²SCAN": -0.399, "PBEsol": -0.389, "RPBE": -0.477}, "equal_mean_free_paths": {"r²SCAN": -0.357, "PBEsol": -0.358, "LAK": -0.35, "HSE06": -0.375}, "equal_relaxation_times": {"r²SCAN": -0.452, "PBEsol": -0.453, "LAK": -0.444, "HSE06": -0.472}}, "transverse_magnetoresistance_at_100_T_nm_percent": {"r²SCAN": 0.027, "PBEsol": 0.027, "LAK": 0.027, "HSE06": 0.028}}, "structure_in_r²SCAN": {"conventional_cell": {"lengths_A": [5.8653, 5.8653, 4.4393], "angles_deg": [90.0, 90.0, 120.0]}, "primitive_vectors_A": [[5.8653, 0.0, 0.0], [-2.9327, 5.0795, 0.0], [0.0, 0.0, 4.4393]], "fractional_sites": [["Rb", 0.0, 0.0, 0.0], ["Au", 0.3333, 0.6667, 0.0], ["Au", 0.6667, 0.3333, 0.0], ["Au", 0.5, 0.0, 0.5], ["Au", 0.0, 0.5, 0.5], ["Au", 0.5, 0.5, 0.5]]}, "notes_on_the_results": {"doubts": ["For a field along at least one axis, the Hall coefficient's sign depends on the scattering."]}, "run_times": ["r²SCAN relaxation of the crystal, with a search for lower electronic states, in our DFT code (6 atoms): 63 s on 32 vCPUs (Intel Xeon).", "r²SCAN Fermi sheets at 295 K, with their orbits in a magnetic field, in our DFT code (6 atoms): 385 s on 16 vCPUs (AMD EPYC).", "r²SCAN Fermi sheets at 0 K, with their orbits in a magnetic field, in our DFT code, 2 runs (6 atoms): 29 to 74 s each on 16 vCPUs (AMD EPYC).", "PBEsol Fermi sheets at 295 K, with their orbits in a magnetic field, in our DFT code (6 atoms): 343 s on 16 vCPUs (Intel Xeon).", "LAK Fermi sheets at 295 K, with their orbits in a magnetic field, in our DFT code, in which at least one calculation stopped for want of memory: 78 s on 16 vCPUs (AMD EPYC).", "LAK Fermi sheets at 295 K, with their orbits in a magnetic field, in our DFT code (6 atoms): 33 s on 16 vCPUs (AMD EPYC).", "HSE06 Fermi sheets at 295 K, with their orbits in a magnetic field, in our DFT code (6 atoms): 586 s on 16 vCPUs (Intel Xeon).", "r²SCAN with spin–orbit coupling Fermi sheets at 295 K, with their orbits in a magnetic field, in our DFT code, in which at least one calculation stopped for want of memory: 91 s on 16 vCPUs (AMD EPYC).", "r²SCAN with spin–orbit coupling Fermi sheets at 295 K, with their orbits in a magnetic field, in our DFT code (6 atoms): 95 s on 16 vCPUs (AMD EPYC 9755).", "LAK Fermi sheets at 295 K, for the sum over their triangles, in our DFT code (6 atoms): 79 s on 16 vCPUs (Intel Xeon).", "r²SCAN with spin–orbit coupling Fermi sheets at 295 K, for the sum over their triangles, in our DFT code (6 atoms): 188 s on 16 vCPUs (Intel Xeon)."]}